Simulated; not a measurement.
{"property": "adsorption energy", "adsorbate": "CF", "adsorbate_name": "carbon monofluoride", "adsorbate_formula": "CF", "surface": "TiN(111), with a full layer of NH in the places of the next N", "series": ["Adsorption of CFx on TiN(111), with a full layer of NH in the places of the next N, changing the number of F"], "definition": "The energy of the slab with one adsorbate, less those of the relaxed clean slab and the free adsorbate, so that a negative one means binding. It has no zero-point, thermal or spin–orbit term.", "method": "Plane-wave PAW DFT, with a dipole correction and Gaussian smearing of 0.2 eV, extrapolated to none. r²SCAN+rVV10 relaxed the slabs at a cutoff of 570 eV with a shifted 2×2 mesh, and their energies are single points with a shifted 3×3 mesh. rev-vdW-DF2, vdW-DF2 and RPBE each relaxed the lowest structure and its references again, with no search of its own (so a looser form may be lower in it) and with the slab scaled to its own lattice, at 510 eV (570 for vdW-DF2). The free adsorbate is in a box, at Γ with 0.01 eV of smearing. The DFT code's cutoffs are the middle of a smooth edge, and its single points have its search for lower electronic states. The slab's runs have no spin, and that with the adsorbate was tested for a magnetic state.", "slab": "The slab was cut from the bulk crystal, with 7 atomic layers, of which 4 are Ti. The lowest 3 are held at the bulk's places. A held layer of O covers its back. Its cell has 48 Ti, 48 N, 12 H and 12 O, and one adsorbate on one side, which is 1.08 per nm².", "search": "The learned potential PET-MAD with D3 and another learned potential proposed poses from 208 starts and 24 further moves. DFT took a few steps in 10 trials, and went on to relax 3. The search was for the whole molecule, and didn't look for its reactions, whose products may lie much lower. Starts were put in contact, so a barrier may lie between the gas and a structure here.", "known_errors": "This sort of face wasn't checked against measurements. On others r²SCAN+rVV10 mostly bound small adsorbates too strongly, with mean errors of 23% for atoms, radicals and CO on bare metals, 31% for other molecules there and 41% on bare conducting compounds. Against the RPA on its own structures, on Cu, Ru, Mo and TiN, r²SCAN+rVV10 bound molecules more strongly by 0.42 eV on average (44%, in 38 cases), and atoms and radicals by 0.45 eV (12%, in 17). rev-vdW-DF2 did so by 21% and 13%. In 70 random cases, two searches that were at least as thorough as this one differed by over 0.05 eV in five (by up to 1.2 eV, or about 50%), and in a sixth only one of them found a minimum with the molecule whole. So a lower structure is missed in a few per cent or more. In 25 cases, 1.3 to 2 times the area moved the energy by 0.02 eV on average (1%), and 0.19 at most. On ten metallic faces two more held layers moved CO's and O's energies by 0.06 eV on average (2%), and by 0.13 at most.", "notes": ["The full, ordered layer is an idealised ending."], "adsorption_energy_eV": {"r²SCAN+rVV10": -2.82, "rev-vdW-DF2": -2.98, "vdW-DF2": -2.41, "RPBE": -2.41}, "agreement": "The 4 functionals agree on the sign. They span 0.57 eV, or 20% of r²SCAN+rVV10's value.", "lower_product_from_another_start": {"about": "So in r²SCAN+rVV10 the whole adsorbate is at best metastable. The barrier to this wasn't calculated and may be high, and other products may lie lower.", "binding": "It is split into CHN (with NH from the slab, with no bond to the surface) and F (bonded to the surface's Ti). Within the adsorbate 1 C–F bond opened. Within the slab 3 Ti–N bonds opened.", "energy_from_the_same_zero_eV": {"r²SCAN+rVV10": -4.18, "rev-vdW-DF2": -4.24, "vdW-DF2": -4.39, "RPBE": -4.09}}, "in_r²SCAN+rVV10": {"geometry": {"about": "A bond here is a distance within 0.4 Å of the sum of two covalent radii, or 0.3 Å with H.", "binding": "Its C is bonded to 1 N and 2 Ti of the surface, in a hollow with no atom of the next layer beneath it. Within the slab 1 Ti–N bond opened.", "bonds_to_the_surface": {"adsorbate C to surface Ti (which had 6 N among its neighbours)": {"ang": [2.12, 2.6], "bond_index_ICOBI": [0.56, 0.13]}, "adsorbate C to surface N (which had bonds to 1 H and 3 Ti)": {"ang": [1.28], "bond_index_ICOBI": [1.59]}}, "height_of_its_lowest_C_over_the_outermost_N_ang": 0.63, "its_most_changed_bonds_free_and_adsorbed_ang": {"C–F": [[1.275, 1.376]]}, "largest_move_in_the_slab_but_for_H_ang": {"N": 0.87}, "shortest_distance_to_its_periodic_images_ang": 9.9}, "parts_of_the_energy_eV": {"straining_the_slab": 2.81, "straining_the_adsorbate": 0.18, "joining_the_two_in_those_shapes": -5.81}, "rVV10's_term_within_the_whole_eV": -0.18, "bader_charges_e": {"net_on_the_adsorbate's_atoms": 0.26, "at_its_closest_bonds_before_and_after": {"surface N (which had bonds to 1 H and 3 Ti)": [-1.45, -1.42], "adsorbate C": [0.68, 0.94], "surface Ti (which had 6 N among its neighbours)": [2.0, 1.86]}}, "dipole_of_the_free_adsorbate_debye": 0.84, "work_function_clean_and_covered_eV": [2.49, 2.66], "d_band_centre_of_the_clean_site_from_the_fermi_level_eV": {"Ti": 1.08}, "moments_muB": {"free_adsorbate": 1.0, "clean_slab": 0.0, "slab_with_the_adsorbate": 0.0, "of_which_on_the_adsorbate_by_hirshfeld": 0.0}, "vibrations": {"about": "Harmonic and unscaled. The slab is fixed but for atoms bonded to the adsorbate (unless 6.5 or more times as heavy as their partner), so some modes are partly the slab's. The zero-point change is with all of it fixed. The adsorbed list has only modes with over 12% of their kinetic energy on the adsorbate. Modes against the surface are rough, and those under 100 cm⁻¹ aren't listed.", "free_per_cm": [1294], "adsorbed_per_cm": [1592, 1031, 901, 708, 545, 365, 242, 203], "change_of_zero_point_energy_on_adsorption_eV": 0.14}, "other_relaxed_structures": [{"binding": "Its C is bonded to 2 N and 1 Ti of the surface, in a hollow with no atom of the next layer beneath it. Within the slab 2 Ti–N bonds opened.", "closest_bonds": ["adsorbate C to surface N (which had bonds to 1 H and 3 Ti), 1.33 Å", "adsorbate C to surface N (which had bonds to 1 H and 3 Ti), 1.33 Å"], "energy_from_the_same_zero_eV": -2.67}], "structure": {"about": "In Å, from the slab's nearest atom, with z along the outward normal.", "cell_ang": [[10.347, 0.0, 0.0], [-5.174, 8.961, 0.0], [0.0, 0.0, 27.0]], "adsorbate": ["C 0.33 1.24 0.09", "F 0.19 1.77 1.35"], "nearest_atoms_of_the_slab": ["N 0.00 0.00 0.00", "H -0.34 -0.49 0.83", "Ti 1.07 2.19 -1.65", "H 0.16 3.69 0.41", "N 0.19 3.72 -0.61", "Ti -1.52 0.60 -1.62", "H 2.82 2.12 0.45", "N 2.83 2.13 -0.57", "H -2.41 2.17 0.45", "Ti 1.05 -0.95 -1.65", "N -2.38 2.11 -0.57", "N -0.65 2.11 -2.88", "H 2.78 -0.90 0.44", "N 2.78 -0.88 -0.57", "N 1.91 0.62 -2.86", "Ti -1.52 3.62 -1.67", "N -2.43 -0.92 -0.58", "H -2.49 -0.97 0.43", "N -0.66 -0.88 -2.87", "Ti 3.63 0.62 -1.64", "N 0.19 -2.48 -0.60", "H 0.19 -2.53 0.42"]}}, "as_the_other_functionals_relaxed_it": {"rev-vdW-DF2": {"lattice_longer_by_percent": 0.1, "bond_from_its_C_to_Ti_ang": 2.13}, "vdW-DF2": {"lattice_longer_by_percent": 2.5, "binding": "Its C is bonded to 1 N and 1 Ti of the surface. Within the slab 1 Ti–N bond opened.", "bond_from_its_C_to_Ti_ang": 2.17}, "RPBE": {"lattice_longer_by_percent": 1.2, "binding": "Its C is bonded to 1 N and 1 Ti of the surface. Within the slab 1 Ti–N bond opened.", "bond_from_its_C_to_Ti_ang": 2.15}}, "orbital_levels_from_the_vacuum_eV": {"about": "An empty level within 1.2 eV of the vacuum is left out.", "r²SCAN+rVV10": {"free_adsorbate": {"highest_filled": -5.08, "lowest_empty": -3.77}}}, "runs_below": "They are those on the slab with its adsorbate, and any that ran out of memory. The references' had like inputs, and are left out with their warnings. The first steps were stopped after six on purpose, which the DFT code can call a failure.", "run_times": ["relaxations with a learned potential, and not DFT (122 atoms): 26 s on one shared H100.", "search for poses with the learned potential PET-MAD-S 1.6.0 and D3 (122 atoms): 939 s on 16 vCPUs (AMD EPYC).", "r²SCAN+rVV10 first steps from several poses in the DFT code, 3 runs (122 atoms): 316 to 1,591 s each on 8 vCPUs (AMD EPYC, Intel Xeon).", "r²SCAN+rVV10 relaxation, 3 runs (122 atoms): 139 to 486 s each on 8 vCPUs (Intel Xeon).", "r²SCAN+rVV10 forces at displaced structures, for vibrations, in the DFT code (122 atoms): 2,299 s on 8 vCPUs (Intel Xeon).", "r²SCAN+rVV10 single point (122 atoms): 724 s on 16 vCPUs (AMD EPYC).", "r²SCAN+rVV10 single point, 2 runs (122 atoms): 466 to 1,002 s each on 8 vCPUs (Intel Xeon).", "rev-vdW-DF2 relaxation, 2 runs (122 atoms): 221 to 307 s each on 8 vCPUs (Intel Xeon).", "rev-vdW-DF2 single point, 2 runs (122 atoms): 93 to 199 s each on 8 vCPUs (AMD EPYC, Intel Xeon).", "vdW-DF2 relaxation, 2 runs (122 atoms): 559 to 618 s each on 8 vCPUs (Intel Xeon).", "vdW-DF2 single point, 2 runs (122 atoms): 261 to 383 s each on 8 vCPUs (Intel Xeon).", "RPBE relaxation, 2 runs (122 atoms): 200 to 406 s each on 8 vCPUs (AMD EPYC, Intel Xeon).", "RPBE single point, 2 runs (122 atoms): 135 to 183 s each on 8 vCPUs (Intel Xeon)."]}